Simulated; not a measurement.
{"formula": "RbNaNpF6", "space_group": "P-31c", "property": "relaxed structure and formation energy", "method": {"name": "r²SCAN+U (U = 1 eV on Np)", "program": "dft", "known_error": "On 18 oxides and halides of Np and Pu in our tests, each left out of the fit of its elements' energies, it missed measured formation enthalpies by 0.04 eV per atom on average, but, partly against estimated enthalpies, it put some halides 0.05 to 0.27 too low."}, "notes": ["A learned potential took the relaxation's first steps, and DFT finished it. No distortion of lower symmetry was looked for, except any that an order of spins or orbitals brings, so the crystal may be unstable against one.", "The values with spin–orbit coupling rest on a further run, with no atom moved and the spins started along c. All the others leave it out.", "The hull is built from a list of measured and predicted phases of these elements, in the same method. Most of those were relaxed by a learned potential and then loosely by DFT, which in a few left the potential's cell as it was.", "The energies of the metals with a U, and of O₂, F₂ and Cl₂, each have a shift that is fitted to measured formation enthalpies.", "In our tests on halides, partly against estimated enthalpies, the method favoured trivalent Np too much, by up to 0.25 eV per atom, which bears on the energy above the hull.", "The formation energy is relative to bcc Rb, bcc Na, Np's fitted energy and F₂'s fitted energy.", "Our list of phases has no other structure of this formula, so none was compared.", "The moments on neptunium are the spins alone, without the orbital moment, which opposes the spin and is usually as large or larger. The real moments on neptunium, and their order, may be quite different, or they may vanish.", "Neptunium has no stable isotope, so this crystal is radioactive.", "The formation energy isn't corrected for spin–orbit coupling.", "In our tests on NpO₂ and PuO₂, the gap in r²SCAN+U was 0.9 to 1.4 eV too narrow (against the measured gaps in McCleskey et al., J. Appl. Phys. 113, 013515, 2013).", "With spin–orbit coupling a gap in r²SCAN+U is usually too narrow, so it needn't be nearer the real one than the gap without.", "r²SCAN+U can choose the wrong magnetic order, or give one to a crystal that really has none."], "caution": "Some of these results are doubtful; see the notes after them.", "values": {"formation_energy_eV_per_atom": -3.539, "energy_above_hull_meV_per_atom": 60, "band_gap_eV": 2.97, "gap_is_direct": true, "least_direct_gap_eV": 2.97, "density_g_per_cm3": 4.15, "volume_Å3_per_atom": 20.41, "magnetic_order": "ferromagnetic", "kind_of_order_is_decided_in_this_method": false, "net_moment_μB_per_formula_unit": 3.0, "band_gap_with_spin_orbit_eV": 2.74, "dimensions_of_bonding": 3, "is_polar": false, "nearest_neighbours_Å": {"Np–F": 2.17, "Na–F": 2.31, "Rb–F": 2.84}, "neighbours": {"Rb": "6 F at 2.84 Å [RbF₆ octahedron, angles 86 to 94°]", "Na": "6 F at 2.31 Å [NaF₆ octahedron, angles 75 to 96°]", "Np": "6 F at 2.17 Å [NpF₆ octahedron, angles 81 to 93°]", "F": "1 Np at 2.17 Å, 1 Na at 2.31 Å and 1 Rb at 2.84 Å"}, "shortest_distances_of_other_pairs_Å": {"Na–Np": 3.48}, "lowest_mixture_of_other_formulas": [{"formula": "Rb2NpF6", "space_group": "Cmcm", "share_of_atoms": 0.5, "formation_energy_eV_per_atom": -3.613, "structure_is_by_analogy": true}, {"formula": "Na2NpF6", "space_group": "Immm", "share_of_atoms": 0.5, "formation_energy_eV_per_atom": -3.584, "structure_is_from": "our own calculations"}], "energy_above_that_mixture_meV_per_atom": 60}, "structure": {"cell": {"a": 6.035, "c": 11.65}, "sites": [["Rb", "2b", 0, 0, 0], ["Na", "2c", "1/3", "2/3", 0.25], ["Np", "2d", "2/3", "1/3", 0.25], ["F", "12i", 0.0167, 0.3796, 0.649]], "relaxed_in": "r²SCAN+U (U = 1 eV on Np)", "before_relaxation": {"source": "a calculated one from the Alexandria database", "space_group": "P-31c", "cell": {"a": 6.125, "c": 11.7}, "sites": [["Rb", "2b", 0, 0, 0], ["Na", "2c", "1/3", "2/3", 0.25], ["Np", "2d", "2/3", "1/3", 0.25], ["F", "12i", 0.0231, 0.3823, 0.649]]}}, "notes_on_the_results": {"notes": ["The lowest orders that were compared lie within 1 meV per magnetic atom of each other, so in this method the crystal would order only below about 10 K, if at all, unless other pairs of spins couple more strongly.", "Through its 6 F, Na shares edges with 3 Np. Through its 6 F, Np shares edges with 3 Na. That count leaves out Rb.", "The magnetic order is undecided, since the lowest states are too close to rank with confidence.", "Occupations of the f shells' natural orbitals, out of 1 for each spin, with U = 1 eV on Np: Np, majority 1.00 × 3, 0.12, 0.11 × 2, 0.00 and minority 0.10, 0.09 × 2, 0.03 × 3, 0.00. These 5f orbitals are found without spin–orbit coupling, which would mix them, so the real states are combinations of them.", "The electrons with a U may settle in several states, and this is the lowest that a search found in this cell.", "The band gap is direct, at M. Both edges of the gap belong to the majority spin."]}, "run_times": {"relaxation_and_ground_state": ["The learned potential PET-OMat, first guess at the structure, which DFT may not use (18 atoms): 10 s on 4 vCPUs (AMD EPYC).", "r²SCAN+U single point, 11 runs (18 atoms): from 12 s (32 k-points, light settings) to 8.3 min (32 k-points, spin-polarised) on 4 vCPUs, summing to 23 min.", "r²SCAN+U single point, 6 runs (spin-polarised): from 9 s (36 atoms, 16 k-points, light settings) to 49 s (18 atoms, 144 k-points) on 16 vCPUs, summing to 2.9 min.", "r²SCAN+U search for the lowest filling of the orbitals, 2 runs (18 atoms, 12 k-points, spin-polarised, light settings): 9 s to 6.3 min each on 4 vCPUs.", "r²SCAN+U relaxation (18 atoms, 32 k-points, spin-polarised, 8 steps): 37 s on 16 vCPUs (AMD EPYC).", "r²SCAN+U single point with band energies, 3 runs (18 atoms, spin-polarised): from 13 s (32 k-points, bands at 14 k-points) to 53 s (144 k-points, bands at 23 k-points) on 16 vCPUs, summing to 87 s.", "r²SCAN+U+SOC single point with band energies, 2 runs (18 atoms, 32 k-points): 63 s (bands at 14 k-points) and 4.1 min (with a search for the band edges over many further k-points) on 16 vCPUs (AMD EPYC).", "Together these used 4.6 vCPU-hours."]}}